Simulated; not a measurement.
{"formula": "Mg3Te2Se", "space_group": "Cc", "property": "surface energy and band edges", "of": {"face": "(0 0 1)", "terminations": ["2 Mg, with Te2Se at 0.85 Å beneath it as cut", "Mg, with Te2Se at 2.60 Å beneath it as cut"]}, "method": {"name": "r²SCAN+rVV10 on a slab, with HSE06 for the band edges that are marked so", "program": "dft", "known_error": "We haven't tested such a face's values against measurement."}, "notes": ["The surface stress is rough: in our test on one face of a metal, it went from 0.8 to 1.9 N/m with the mesh and the thickness.", "The cut parts a slightly buckled plane of atoms, and a face that ends in the whole plane can have very different values.", "The cut breaks 7.8 Mg–Te (2.77 to 2.79 Å) and 2.0 Mg–Se (2.59 Å) bonds per nm², for the two new faces together.", "The slab's two sides differ, so its energy and stress are their means, and any pair of numbers is in the order of the terminations.", "The slab is bare and stoichiometric. A learned potential (PET-OMat) chose its cut and starting positions, from which r²SCAN+rVV10 relaxed it, with its middle held. A reconstruction may have been missed.", "The remaining notes are on the crystal's structure and ground state.", "The gap in r²SCAN+rVV10 is typically 20 to 30% too narrow, by our tests.", "With spin–orbit coupling a gap in r²SCAN+rVV10 is usually too narrow, so it needn't be nearer the real one than the gap without."], "caution": "Some of these results are doubtful; see the notes after them.", "structure": {"cell": {"a": 7.672, "b": 13.301, "c": 7.658, "beta": 109.33}, "sites": [["Mg", "4a", 0, 0.0735, 0], ["Mg", "4a", 0.0055, 0.239, 0.5225], ["Mg", "4a", 0.0302, 0.416, 0.023], ["Te", "4a", 0.3851, 0.0843, 0.1393], ["Te", "4a", 0.3874, 0.254, 0.6392], ["Se", "4a", 0.3868, 0.4202, 0.1406]], "relaxed_in": "r²SCAN+rVV10", "starting_structure": "a calculated one from the Alexandria database", "slab": {"atoms": 36, "thickness_A": 21.7, "surface_cell": {"a": 7.67, "b": 7.68, "gamma": 60.0}}}, "values": {"mean_surface_energy_J_per_m2": 0.75, "ionisation_energy_eV": null, "electron_affinity_eV": null, "mean_tensile_surface_stress_averaged_over_directions_N_per_m": 0.2, "outer_atoms_move_out_from_slab_middle_A": [{"Mg": -0.72}, {"Mg": -1.48}]}, "ground_state": {"method": "r²SCAN+rVV10", "program": "dft", "energy_above_hull_meV_per_atom": 18, "magnetic_order": "none"}, "notes_on_the_results": {"notes": ["Once relaxed, the slab seems to have an electric field inside, which tilts its levels from one face to the other. So its levels are unreliable, and aren't given as values.", "Relaxing forms new Mg–Te bonds of 2.73 Å in place of severed ones.", "It moves Mg atoms by up to 2.7 Å, so the values are of a face that has rearranged, and may no longer end as it was cut.", "The slab has next to no gap, because its faces have states of their own or charge passes between them. Moments or a larger reconstruction could open a gap and lower the energy.", "The values leave out spin–orbit coupling, which takes the crystal's gap from 2.94 to 2.75 eV, and can move both band edges.", "Another cut of this face, which the learned potential puts about as low or lower, wasn't calculated to the end or failed a check."]}, "run_times": {"this_property": ["The learned potential PET-OMat, first guess at the structure, which DFT may not use (12 atoms): 7 s on 4 vCPUs (AMD EPYC).", "The learned potential PET-OMat, screening and relaxations of candidate slabs, 3 runs (at most 128 atoms): from 58 s (1 face) to 6.1 min (14 faces) on 16 vCPUs, summing to 8.8 min.", "r²SCAN+rVV10 single point, 17 runs: from 16 s (24 atoms, 24 k-points) to 7.9 min (72 atoms, 40 k-points, cell with vacuum) on 16 vCPUs (AMD EPYC), summing to 26 min.", "r²SCAN+rVV10 single point, 7 runs: from 17 s (12 atoms, 36 k-points) to 63 s (24 atoms, 9 k-points, cell with vacuum) on 4 vCPUs, summing to 3.6 min.", "r²SCAN+rVV10 relaxation in a fixed cell, 2 runs (24 atoms, 9 k-points, cell with vacuum, 4 steps): 1.8 to 3.8 min each on 4 vCPUs.", "r²SCAN+rVV10 relaxation in a fixed cell, 7 runs (cell with vacuum): from 34 s (24 atoms, 9 k-points, 4 steps) to 2.3 min (36 atoms, 25 k-points, 5 steps) on 16 vCPUs (AMD EPYC), summing to 7.9 min.", "r²SCAN+rVV10 single point with band energies, 4 runs (cell with vacuum): from 62 s (36 atoms, 9 k-points, bands at 20 k-points) to 5.6 min (96 atoms, 4 k-points, bands at 12 k-points) on 16 vCPUs, summing to 12 min.", "r²SCAN+rVV10 single point with band energies (12 atoms, 3×3×3 k-mesh, bands at 1 k-point): 13 s on 4 vCPUs (AMD EPYC).", "HSE06 single point with band energies (12 atoms, 3×3×3 k-mesh, bands at 3 k-points): 38 s on 16 vCPUs (AMD EPYC).", "HSE06 single point, 4 runs (cell with vacuum): from 4.2 min (24 atoms, 4 k-points) to 14 min (24 atoms, 9 k-points) on 16 vCPUs, summing to 28 min.", "Together these used 23 vCPU-hours.", "These runs were for 5 cuts of its faces together."]}}